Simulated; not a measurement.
{"step": "Al(CH3)2ClF* + IrF5* → Ir(CH3)F5* + Al(CH3)ClF*", "face": "IrAl(110)", "about": "Part of a network of reactions for the thermal atomic layer deposition of IrAl on itself. The slab was cut from the crystal at rev-vdW-DF2's lattice (a = 3.006 Å), and is 6.5 Å thick, with its lowest 50% of atoms held and Al and Ir outermost. In rev-vdW-DF2 it had the lowest surface energy, by only 1 to 3%, of 8 endings of 5 low-index faces that aren't polar, each in its smallest cell, at chemical potentials midway between those of the film's equilibria with its two neighbouring solids. In rev-vdW-DF2's tests of this slab with Cl, CO and an adatom, a finer k-mesh than the energies' moved an energy of adsorption by up to 0.04 eV (2.2%), a wider cell (where the site was the same) by 0.02 eV (1.0%), and more held layers by 0.08 eV (4.1%), where the percentages are of those energies' mean size.", "method": "Plane-wave PAW DFT in our DFT code. rev-vdW-DF2 made the structures and vibrations, from starts that learned potentials proposed, and r²SCAN+rVV10, optB88-vdW and RPBE are single points on those structures. optB88-vdW is close kin to rev-vdW-DF2, so their agreement shows little, and RPBE has no dispersion, so it binds large fragments too weakly. A star marks what is adsorbed. Each fragment is alone in its cell on a clean face, where a film that grows is crowded and rough. Energies are electronic, with no zero-point energy unless they say so. The slab is Al56Ir56, with its lowest 56 atoms held, in a cell of 1.79 nm² by 25 Å, with a dipole correction. Its k-mesh is 2×2 shifted for structures and 2×2 shifted for energies, which are extrapolated from a Gaussian smearing of 0.2 eV. Each energy had a search for lower electronic states. rev-vdW-DF2's also tested for a magnet, and the other methods have spin only where it found one. Wavenumbers are with the slab held still, so by the reduced mass the stretch of a bond to one of its atoms is too low, by up to about half where that atom is much the lighter. Reactants and products are each at their lowest found, and apart, from runs that aren't among those timed here. Atoms count as bonded within 1.22 times the sum of their covalent radii plus 0.1 Å, and hollows of different stacking aren't told apart.", "search": "The learned potential PET-MAD began 36 scans and 80 guesses with the bonds half made, and refined the lowest. Another learned potential climbed from 32 copies of the lowest tops. DFT tried 2 of the lowest paths, and a lower one may exist. Moves between sites and conformers are taken to be faster than the step. One calculator jumped between all these structures, which is the likely cause of any warning on its trajectory's energy.", "known_errors": ["Against 15 barriers of small molecules on Ru, Rh, Ir and NiAl, derived from measurements (three are those of functionals that match molecular beams, one of them RPBE), the mean absolute error was 0.41 eV (46% of the mean size) in rev-vdW-DF2, 0.50 (55%) in r²SCAN+rVV10, 0.35 (39%) in optB88-vdW and 0.16 (18%) in RPBE. On average rev-vdW-DF2 put the 7 from the gas 0.56 eV (77%) too low, the 5 splittings on the surface 0.29 eV (31%) too low and the 3 recombinations 0.28 eV (22%) too high. In rev-vdW-DF2, 29 differences between them of over 0.2 eV (0.87 on average) were 58% off, and 86% had the right sign. So rev-vdW-DF2 missed our pass mark (0.2 eV and 25%, with differences under 50% off and 85% right in sign). RPBE met it. Trends between faces are barely tested. No measured case had a halogen, a precursor or a large ligand, or was on Mo or a silicide.", "In all 26 whole reactions that were checked against tabulated enthalpies (of metal halides, carbonyls and RuO₄), all four methods put the way from the gaseous precursor to the film too far uphill, by a mean 1.6 to 1.9 eV a molecule (47% to 57% of the mean size). Their spread doesn't show this error, and how it's shared among the steps is unknown.", "A random 162 steps were searched again on PET-MAD alone, about three times as hard and from another seed. In rev-vdW-DF2 its top was over 0.1 eV lower (about 14% of a typical barrier) in 24, and that much higher in 11. Only 10 of the lower ones were converged saddles that lead to the products, and those were at most 0.5 eV lower.", "As a test of the program alone, VASP made r²SCAN+rVV10 single points on the same structures for 1099 steps of smaller fragments without spin. Its barriers differed from our DFT code's by a mean 0.004 eV (0.6% of their mean size), and by at most 0.03."], "outcome": "On the lowest proposed path DFT couldn't converge this step's saddle, so the barrier is only an estimate, which may be too high or too low. The top is no stationary point: DFT relaxed it with its reacting coordinates held where PET-MAD's path was highest, and with springs on any other bond within the adsorbate that was about to part. ", "reaction_energy_eV": {"rev-vdW-DF2": 0.61, "r²SCAN+rVV10": 0.57, "optB88-vdW": 0.5, "RPBE": -0.02, "range": "0.63 eV, 148% of their mean size (0.11 eV without RPBE)", "signs": "too near zero to tell"}, "in_rev-vdW-DF2": {"apart": {"Al(CH3)2ClF*": "Al to 2 Al and 2 Ir; C to 1 Ir (×2); Cl to 1 Al", "IrF5*": "Ir to 1 Ir; F to 1 Al (×4)", "Al(CH3)ClF*": "Al to 1 Al and 1 Ir; Cl to 1 Ir; F to 1 Al", "Ir(CH3)F5*": "F to 1 Al (×2); F to 1 Ir"}, "at_the_top": {"bonds_to_the_slab_Å": {"Al1–Ir(s)": [2.48], "Al1–Al(s)": [2.88], "C6–Ir(s)": [2.3], "H7–Ir(s)": [1.77], "Cl10–Ir(s)": [2.52], "F11–Al(s)": [1.89], "Ir12–Ir(s)": [2.51], "Ir12–Al(s)": [2.85, 2.89], "F13–Al(s)": [1.83], "F15–Al(s)": [1.81], "F16–Al(s)": [1.84], "F17–Al(s)": [1.81]}, "own_bonds_Å": {"Al1–C2": 1.95, "C6–H7": 1.27, "Al1–Cl10": 2.34, "Al1–F11": 1.84, "C6–Ir12": 2.46, "Ir12–F13": 2.24, "Ir12–F14": 1.99, "Ir12–F15": 2.25, "Ir12–F16": 2.24, "Ir12–F17": 2.25}, "bader_charge_e": -2.93, "bader_charges_e": {"Al1": 2.24, "C2": -0.72, "C6": -0.47, "Cl10": -0.66, "F11": -0.95, "Ir12": 1.11, "F13": -0.79, "F14": -0.6, "F15": -0.8, "F16": -0.78, "F17": -0.8}, "work_function_eV": {"clean": 5.18, "with_it": 5.79}, "d_band_centre_of_the_bonded_atoms_when_clean_eV": -1.7, "moment_of_the_cell_μB": 2.23, "largest_move_of_a_slab_atom_Å": 0.51, "structure_Å": "Al1 0.00 0.00 2.17; C2 -0.32 -0.90 3.87; H3 -1.38 -1.08 4.09; H4 0.20 -1.87 3.88; H5 0.10 -0.29 4.69; C6 -2.30 -3.39 1.91; H7 -3.01 -2.36 1.69; H8 -3.03 -3.90 2.54; H9 -1.55 -2.87 2.53; Cl10 2.23 0.67 2.27; F11 -0.61 1.73 2.12; Ir12 -0.89 -5.40 1.99; F13 0.38 -3.56 1.75; F14 -1.08 -5.04 3.94; F15 -0.89 -7.64 2.10; F16 -3.05 -5.95 1.73; F17 1.23 -6.15 2.09; Al(s) -0.66 2.04 0.25; Ir(s) -0.49 -0.62 -0.18; Ir(s) -2.96 -2.45 -0.08; Ir(s) 1.88 1.18 -0.18; Al(s) -0.44 -3.22 0.14; Al(s) -3.01 -5.07 0.11; Ir(s) -0.53 -5.87 -0.45; Al(s) -0.59 -8.44 0.51; Al(s) 1.89 -6.70 0.50"}}, "notes": ["Whatever has over nine atoms other than H is in a wider cell than the rest. Each energy is taken against its own cell's clean slab."], "run_times": ["a search for a fragment's poses with the learned potential PET-MAD (123 atoms): 742 s on 16 vCPUs (AMD EPYC).", "a search for a step's saddles with the learned potential PET-MAD (129 atoms): 4,620 s on 16 vCPUs (Intel Xeon).", "rev-vdW-DF2 search for a saddle and its ends in our DFT code, with the learned potential PET-MAD choosing the steps (129 atoms): 5,115 s on 16 vCPUs (AMD EPYC).", "rev-vdW-DF2 relaxation of a slab in our DFT code (112 atoms): 81 s on 16 vCPUs (AMD EPYC).", "rev-vdW-DF2 single point on a slab in our DFT code, with a search for lower electronic states, 3 runs (112 to 129 atoms): 57 to 564 s each on 16 vCPUs (AMD EPYC, Intel Xeon).", "r²SCAN+rVV10 single point on a slab in our DFT code, with a search for lower electronic states, 2 runs (112 to 129 atoms): 245 to 1,024 s each on 16 vCPUs (AMD EPYC, Intel Xeon).", "optB88-vdW single point on a slab in our DFT code, with a search for lower electronic states, 2 runs (112 to 129 atoms): 75 to 271 s each on 16 vCPUs (AMD EPYC).", "RPBE single point on a slab in our DFT code, with a search for lower electronic states, 2 runs (112 to 129 atoms): 50 to 644 s each on 16 vCPUs (AMD EPYC, Intel Xeon).", "searches for saddles and their ends with a learned potential, and not DFT (129 atoms): 13 s on one shared H100.", "rev-vdW-DF2 force constants of an adsorbate by finite differences in our DFT code, 3 runs (129 atoms): 1,569 to 1,820 s each on 16 vCPUs (AMD EPYC)."]}